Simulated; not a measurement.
{"formula": "MgSnN", "space_group": "C2/m", "property": "Bader charges", "method": {"name": "r²SCAN+rVV10, with Bader's analysis of the density", "program": "our DFT code", "known_error": "In our tests on over 100 crystals, our DFT code's and VASP's mean charges of an element differed by 0.01 e in the median, and by about 0.3 e at most, in perchlorates, where our DFT code's match a calculation with all the electrons."}, "notes": ["A Bader charge is not an oxidation state: in a salt it's usually smaller, and in an alloy it also counts how the atoms share the space.", "Our own script averages the atoms' charges, and gives any maximum of the density on a bond between two like atoms of a non-metal or metalloid to those atoms.", "Electrons between the atoms, as in an electride, count as an atom's unless the density has a maximum there.", "The values leave out spin–orbit coupling."], "values": {"mean_charges_e": {"Mg": 1.68, "Sn": 0.41, "N": -2.1}, "mean_basin_volumes_Å3": {"Mg": 5.1, "Sn": 29.5, "N": 19.2}}, "structure": {"cell": {"a": 6.075, "b": 3.513, "c": 10.312, "beta": 101.87}, "sites": [["Mg", "4i", 0.1343, 0, 0.4069], ["Sn", "4i", 0.2829, 0, 0.8326], ["N", "4i", 0.2105, 0, 0.6252]], "relaxed_in": "r²SCAN+rVV10", "starting_structure": "a calculated one from the Alexandria database"}, "ground_state": {"method": "r²SCAN+rVV10", "program": "our DFT code", "energy_above_hull_meV_per_atom": 129, "magnetic_order": "none"}, "notes_on_the_results": {"notes": ["The remaining notes are on the crystal's structure and ground state.", "The crystal's structure is within 0.1 Å of space group R-3m."]}, "run_times": {"this_property": ["Our DFT code, r²SCAN+rVV10 single point with Bader charges (6 atoms, 784 k-points): 5 s on 16 vCPUs (AMD EPYC)."]}}